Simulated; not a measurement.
{"formula": "SrTiO3", "space_group": "Pm-3m", "property": "a dopant's or impurity's charge states, levels and formation energy", "of": {"defect": "Mo on Sr's site"}, "series": ["Guests on Sr's site in SrTiO3 (Pm-3m)", "Mo on Sr's site in different crystals"], "results": {"r²SCAN": {"method": {"name": "r²SCAN supercell at one k-point, searched from several starting structures in PBEsol, corrected for its size, and set against HSE06's band edges, with the energies of the states that are stable or nearly so from a larger supercell of 130 atoms", "program": "VASP 6.6.1 for the supercells and the alignment of the band edges, and our DFT code for the host's permittivities, gap in HSE06 and competing phases, with our own scripts for the search, the relaxations and the size correction", "known_error": "As it's run here, against 33 measured levels of 4d and 5d metals on a site (21 in Si or Ge), this method was 0.18 eV off on average, or 14% of the gap (35% at worst), and mostly too high, where guessing mid-gap is 26% off. Any that it didn't find in the gap (5) count as at its edge. That passed our mark. The tests of the method as it's run here weren't blind: the calculation, and our rules for which values count, were refined after results on those cases had been seen, though nothing was fitted to them. Formation energies were checked only for 8 interstitial 3d metals in Si, and were 0.43 eV (16%) from measured ones on average, and mostly too low.", "formation_energies": "They are VASP's, all lowered by 0.14 eV, which is our DFT code's difference from it on single points at a charge of +4, each with its own elements. That is because VASP's PAW files here are lighter."}, "values": {"host_band_gap_in_HSE06_eV": 3.33, "stable_charges": [4, 3, 2, 1, 0], "further_charges_may_be_stable": true, "transition_levels": [{"charges": "+4/+3", "above_valence_band_eV": 2.13, "below_conduction_band_eV": 1.2}, {"charges": "+3/+2", "above_valence_band_eV": 2.23, "below_conduction_band_eV": 1.1}, {"charges": "+2/+1", "above_valence_band_eV": 2.85, "below_conduction_band_eV": 0.48}, {"charges": "+1/0", "above_valence_band_eV": null, "below_conduction_band_eV": null}], "formation_energy_with_fermi_level_at_valence_band_top_eV": {"+4": -8.01, "+3": -5.88, "+2": -3.65, "+1": -0.79, "0": null}, "formation_energy_with_fermi_level_in_mid_gap_eV": -1.34, "growth_for_these_energies": {"favours_the_defect": "most", "chemical_potentials_from_elements_at_0_K_eV": {"Mo": 0.0, "Sr": -3.96}, "in_equilibrium_with": ["elemental Mo", "solid SrMo₅O₈ from the Materials Project", "solid TiO₂ from the Materials Project"]}, "unpaired_electrons": {"+4": 0, "+3": 1, "+2": 2, "+1": 3}, "capture_of_a_carrier": {"charge_before": 3, "captures": "hole", "zero_phonon_line_eV": 2.13, "relaxation_energy_eV": 0.95, "mean_phonon_energy_meV": 64, "huang_rhys_factor": 14.9, "classical_barrier_to_nonradiative_capture_eV": 0.37, "emission_peak_if_radiative_eV": 1.18, "emission_width_at_300_K_eV": 0.63}}, "bader_charges": {"method": "Bader's partition of r²SCAN's density in our DFT code, on VASP's structures and spins, in units of e. They are usually much smaller than formal charges.", "by_the_cell's_charge": {"+4": {"guest": 2.84, "atom_that_it_replaces": 1.63, "nearest_neighbours": [{"element": "O", "count": 5, "mean_charge": -1.15, "in_the_perfect_crystal": -1.32}]}, "+3": {"guest": 2.54, "atom_that_it_replaces": 1.63, "nearest_neighbours": [{"element": "O", "count": 5, "mean_charge": -1.2, "in_the_perfect_crystal": -1.32}]}, "+2": {"guest": 2.21, "atom_that_it_replaces": 1.63, "nearest_neighbours": [{"element": "O", "count": 6, "mean_charge": -1.26, "in_the_perfect_crystal": -1.32}]}, "+1": {"guest": 1.87, "atom_that_it_replaces": 1.63, "nearest_neighbours": [{"element": "O", "count": 5, "mean_charge": -1.3, "in_the_perfect_crystal": -1.32}]}}}, "second_code": {"method": "Our DFT code repeated the stable states in r²SCAN as single points on VASP's structures and spins, with its own PAW files and its own energies of the elements. It then searched each for a lower electronic state, with the spin free and the atoms held. The structures, the band edges, any change in a larger supercell and any hydrogen-like estimate are taken from the first calculation, so those aren't checked.", "levels_above_valence_band": {"(+4/+3)": {"VASP_eV": 2.13, "dft_eV": 2.17, "difference_as_percent_of_the_gap": 1.3}, "(+3/+2)": {"VASP_eV": 2.23, "dft_eV": 2.21, "difference_as_percent_of_the_gap": -0.6}, "(+2/+1)": {"VASP_eV": 2.85, "dft_eV": 2.89, "difference_as_percent_of_the_gap": 1.0}}, "formation_energy_from_the_elements_in_mid_gap": {"VASP_eV": 2.76, "dft_eV": 2.62, "difference_as_percent": -5.2}, "search_by_charge": {"+4": "It found no state more than 0.05 eV lower.", "+3": "It found no state more than 0.05 eV lower.", "+2": "It found no state more than 0.05 eV lower.", "+1": "It found no state more than 0.05 eV lower."}}, "g0w0": {"method": "Our DFT code ran G₀W₀ from r²SCAN, without spin–orbit coupling, on the host's own cell, with a k-mesh of 4×4×4, and on the defect's closed shells, with the supercell's 60 sites and one k-point. A closed shell's quasiparticle gives the level with the atoms held, and our own code corrects that for the cell's size, taking its charge as a point. VASP's energy of the relaxation that follows is added where an electron leaves, and subtracted where one arrives. A level that takes several electrons at once is the mean of its steps. These levels weren't converged in the cell's size or checked against measurements, and a d or f level can depend strongly on the functional from which G₀W₀ starts.", "host's_gap_eV": 3.41, "levels": {"(+4/+3)": {"r²SCAN's_level_as_percent_of_HSE06's_gap": 64, "G₀W₀'s_level_above_its_valence_band_eV": 1.95, "as_percent_of_its_gap": 57, "steps": [{"from_charge": 4, "to_charge": 3, "G₀W₀'s_level_with_the_atoms_held_eV": 2.88, "r²SCAN's_relaxation_energy_eV": 0.85, "change_in_a_larger_supercell_eV": -0.07}]}}}}, "HSE06": {"method": {"name": "HSE06 supercell at one k-point, with the atoms relaxed from where r²SCAN left them after a search in PBEsol, and corrected for its size, with r²SCAN's changes of energy in a larger supercell of 130 atoms", "program": "Our DFT code, after the semilocal runs in VASP 6.6.1, with our own scripts for the search, the relaxations and the size correction", "known_error": "As it's run here, against 33 measured levels of 4d and 5d metals on a site (21 in Si or Ge), this method was 0.12 eV off on average, or 10% of the gap (32% at worst), and mostly too high, where guessing mid-gap is 26% off. Any that it didn't find in the gap (6) count as at its edge. That passed our mark. The tests of the method as it's run here weren't blind: the calculation, and our rules for which values count, were refined after results on those cases had been seen, though nothing was fitted to them."}, "values": {"host_band_gap_eV": 3.33, "stable_charges": [4, 3, 2, 1, 0], "further_charges_may_be_stable": true, "transition_levels": [{"charges": "+4/+3", "above_valence_band_eV": 2.01, "below_conduction_band_eV": 1.32}, {"charges": "+3/+2", "above_valence_band_eV": 2.16, "below_conduction_band_eV": 1.18}, {"charges": "+2/+1", "above_valence_band_eV": 2.81, "below_conduction_band_eV": 0.52}, {"charges": "+1/0", "above_valence_band_eV": null, "below_conduction_band_eV": null}], "capture_of_a_carrier": {"charge_before": 3, "captures": "hole", "zero_phonon_line_eV": 2.01, "relaxation_energy_eV": 1.02, "mean_phonon_energy_meV": 65, "huang_rhys_factor": 15.6, "classical_barrier_to_nonradiative_capture_eV": 0.24, "emission_peak_if_radiative_eV": 0.99, "emission_width_at_300_K_eV": 0.66}}}, "DD-RSH-CAM": {"method": {"name": "DD-RSH-CAM supercell at one k-point, with the atoms relaxed from where r²SCAN left them after a search in PBEsol, and corrected for its size, with r²SCAN's changes of energy in a larger supercell of 130 atoms", "program": "Our DFT code, after the semilocal runs in VASP 6.6.1, with our own scripts for the search, the relaxations and the size correction", "known_error": "As it's run here, against 31 measured levels of 4d and 5d metals on a site (21 in Si or Ge), this method was 0.17 eV off on average, or 13% of the gap (32% at worst), and mostly too high, where guessing mid-gap is 25% off. Any that it didn't find in the gap (6) count as at its edge. That passed our mark. It gave no value for 2 more. The tests of the method as it's run here weren't blind: the calculation, and our rules for which values count, were refined after results on those cases had been seen, though nothing was fitted to them."}, "values": {"host_band_gap_eV": 4.27, "stable_charges": [4, 2, 1, 0], "further_charges_may_be_stable": true, "transition_levels": [{"charges": "+4/+2", "above_valence_band_eV": 2.41, "below_conduction_band_eV": 1.86}, {"charges": "+2/+1", "above_valence_band_eV": 3.03, "below_conduction_band_eV": 1.23}, {"charges": "+1/0", "above_valence_band_eV": 3.89, "below_conduction_band_eV": 0.38, "doubt": "One of its states may have a widely spread carrier, so it is less sure"}]}}}, "agreement": "The functionals r²SCAN, HSE06 and DD-RSH-CAM agree that this defect can turn positive (a donor level), but not on its charges: in r²SCAN and HSE06 it is stable at a charge of +4, +3, +2, +1 and 0; in DD-RSH-CAM at +4, +2, +1 and 0. A level counts here however deep it is, and needn't dope the crystal. Further charges may be stable in each. Of the levels that can be compared, (+2/+1) differs most: r²SCAN, HSE06 and DD-RSH-CAM put it 86%, 84% and 71% of the way up their gaps, and differ by 15% of the gap. Levels that aren't settled in r²SCAN and HSE06 are left out of this comparison, and may differ more. These results aren't independent: the hybrids start from r²SCAN's structures and spins, or from each other's, and try no other charge, and r²SCAN takes HSE06's band edges.", "formation_energy_from_the_elements_in_mid_gap": {"about": "The guest comes from its element at 0 K, and any atom that it replaces returns to its own, so no compound limits their chemical potentials. The Fermi level is in the middle of HSE06's gap, and each method has its own lowest charge there. The elements have r²SCAN's structures and magnetic orders in each method, but for weak moments and moves worth under 0.05 eV, and any change that r²SCAN found in a larger supercell is added in each. Unless it's noted otherwise, the r²SCAN and rev-vdW-DF2 values are VASP's, shifted by our DFT code's difference from it on single points in r²SCAN. The HSE06 value comes from the same code and supercells as its levels, with no dispersion forces. The rev-vdW-DF2 value comes from single points in VASP on r²SCAN's structures and spins, at each charge within 0.5 eV of the lowest in r²SCAN. HSE06's and rev-vdW-DF2's formation energies haven't been checked against measurements. HSE06's value rests on elemental Mo, and a hybrid is poorly suited to a metal with partly filled d bands.", "r²SCAN": {"program": "VASP, shifted towards our DFT code", "charge": 4, "energy_eV": 2.62}, "HSE06": {"program": "our DFT code", "charge": 4, "energy_eV": 2.49, "by_charge_with_fermi_level_at_valence_band_top_eV": {"+4": -4.17, "+3": -2.17, "+2": -0.01, "+1": 2.8}}, "rev-vdW-DF2": {"program": "VASP, shifted towards our DFT code", "charge": 4, "energy_eV": 2.64}, "agreement": {"on_the_sign": "they agree", "spread_eV": 0.15, "spread_as_percent_of_the_mean_size": 6}}, "explaining_quantities": {"about": "These are for the first supercell, and the charges that came out stable, except those whose energy is only an estimate. Each functional relaxes from the last one's structure, and stops once it's predicted to gain under 8 meV more (16 in r²SCAN, after its first step), so distances may be a few hundredths of an Å off its own minimum, or still the last one's. One k-point can split bonds that should be equal, by as much as 6% for a soft centre in a narrow gap, and so a splitting of that size doesn't show a real distortion. A guest's move off its site may be false too. Orbitals are Kohn–Sham ones at the supercell's one k-point, which misses the band edges, and count from that functional's own valence-band top with no correction for the cell's charge, so they aren't transition levels. The nearest atoms needn't all be bonded.", "host_band_edges_on_r²SCAN's_structure_with_the_mean_potentials_aligned": {"r²SCAN": {"valence_band_top_eV": 0.0, "conduction_band_bottom_eV": 2.24}, "HSE06": {"valence_band_top_eV": -0.7, "conduction_band_bottom_eV": 2.63}}, "r²SCAN": {"moments_and_shares": "within VASP's atomic spheres", "nearest_atoms_of_the_replaced_atom_Å": {"O": [2.76, 2.76, 2.76, 2.76, 2.76, 2.76, 2.76, 2.76, 2.76, 2.76, 2.76, 2.76]}, "by_charge": {"+4": {"nearest_atoms_Å": {"O": [1.69, 1.95, 1.95, 1.95, 1.99, 2.31, 3.11, 3.13, 3.37, 3.4], "Ti": [2.99, 3.0]}, "guest_off_its_site_Å": 0.72, "largest_move_of_a_host_atom_Å": 1.79, "the_cell's_moment_μB": 0, "highest_filled_orbital": {"eV": -0.37, "percent_on_the_guest": 0}, "lowest_empty_orbital": {"eV": 1.85, "percent_on_the_guest": 70}}, "+3": {"nearest_atoms_Å": {"O": [1.71, 2.05, 2.05, 2.06, 2.07, 2.33, 3.06, 3.06, 3.35, 3.37], "Ti": [3.0, 3.01]}, "guest_off_its_site_Å": 0.66, "largest_move_of_a_host_atom_Å": 1.72, "the_cell's_moment_μB": 1, "moment_on_the_guest_μB": 0.87, "highest_filled_orbital": {"eV": 1.22, "percent_on_the_guest": 72}, "lowest_empty_orbital": {"eV": 2.6, "percent_on_the_guest": 6}}, "+2": {"nearest_atoms_Å": {"O": [1.98, 2.07, 2.13, 2.13, 2.14, 2.15, 3.35], "Ti": [2.9, 2.91, 3.25, 3.28], "Sr": [3.25]}, "guest_off_its_site_Å": 0.91, "largest_move_of_a_host_atom_Å": 0.59, "the_cell's_moment_μB": 2, "moment_on_the_guest_μB": 1.69, "highest_filled_orbital": {"eV": 0.99, "percent_on_the_guest": 74}, "lowest_empty_orbital": {"eV": 2.61, "percent_on_the_guest": 7}}, "+1": {"nearest_atoms_Å": {"O": [2.01, 2.14, 2.14, 2.14, 2.15, 3.09, 3.11, 3.42], "Ti": [2.84, 2.85], "Sr": [3.39, 3.4]}, "guest_off_its_site_Å": 0.89, "largest_move_of_a_host_atom_Å": 0.33, "the_cell's_moment_μB": 3, "moment_on_the_guest_μB": 2.46, "highest_filled_orbital": {"eV": 1.26, "percent_on_the_guest": 76}, "lowest_empty_orbital": {"eV": 2.66, "percent_on_the_guest": 1}}}}, "HSE06": {"moments_and_shares": "Hirshfeld's and Voronoi's, in our DFT code", "nearest_atoms_of_the_replaced_atom_Å": {"O": [2.76, 2.76, 2.76, 2.76, 2.76, 2.76, 2.76, 2.76, 2.76, 2.76, 2.76, 2.76]}, "by_charge": {"+4": {"nearest_atoms_Å": {"O": [1.68, 1.93, 1.93, 1.94, 1.97, 2.28, 3.13, 3.15, 3.4, 3.43], "Ti": [2.97, 2.98]}, "guest_off_its_site_Å": 0.77, "largest_move_of_a_host_atom_Å": 1.86, "the_cell's_moment_μB": 0, "highest_filled_orbital": {"eV": -0.37, "percent_on_the_guest": 0}, "lowest_empty_orbital": {"eV": 3.14, "percent_on_the_guest": 56}}, "+3": {"nearest_atoms_Å": {"O": [1.69, 2.04, 2.05, 2.05, 2.06, 2.29, 3.07, 3.08, 3.37, 3.39], "Ti": [2.99, 3.01]}, "guest_off_its_site_Å": 0.7, "largest_move_of_a_host_atom_Å": 1.77, "the_cell's_moment_μB": 1, "moment_on_the_guest_μB": 0.83, "highest_filled_orbital": {"eV": 1.19, "percent_on_the_guest": 60}, "lowest_empty_orbital": {"eV": 3.79, "percent_on_the_guest": 4}}, "+2": {"nearest_atoms_Å": {"O": [1.95, 2.05, 2.09, 2.1, 2.13, 2.15, 3.35], "Ti": [2.92, 2.92, 3.25, 3.28], "Sr": [3.25]}, "guest_off_its_site_Å": 0.92, "largest_move_of_a_host_atom_Å": 0.59, "the_cell's_moment_μB": 2, "moment_on_the_guest_μB": 1.63, "highest_filled_orbital": {"eV": 1.0, "percent_on_the_guest": 64}, "lowest_empty_orbital": {"eV": 3.84, "percent_on_the_guest": 4}}, "+1": {"nearest_atoms_Å": {"O": [1.99, 2.13, 2.14, 2.14, 2.15, 3.11, 3.12, 3.43], "Ti": [2.85, 2.86], "Sr": [3.38, 3.39]}, "guest_off_its_site_Å": 0.91, "largest_move_of_a_host_atom_Å": 0.33, "the_cell's_moment_μB": 3, "moment_on_the_guest_μB": 2.42, "highest_filled_orbital": {"eV": 1.27, "percent_on_the_guest": 65}, "lowest_empty_orbital": {"eV": 3.82, "percent_on_the_guest": 1}}}}, "DD-RSH-CAM": {"moments_and_shares": "Hirshfeld's and Voronoi's, in our DFT code", "nearest_atoms_of_the_replaced_atom_Å": {"O": [2.76, 2.76, 2.76, 2.76, 2.76, 2.76, 2.76, 2.76, 2.76, 2.76, 2.76, 2.76]}, "by_charge": {"+4": {"nearest_atoms_Å": {"O": [1.67, 1.93, 1.93, 1.94, 1.96, 2.27, 3.13, 3.15, 3.41], "Ti": [2.97, 2.98], "Sr": [3.43]}, "guest_off_its_site_Å": 0.78, "largest_move_of_a_host_atom_Å": 1.88, "the_cell's_moment_μB": 0, "highest_filled_orbital": {"eV": -0.35, "percent_on_the_guest": 0}, "lowest_empty_orbital": {"eV": 3.94, "percent_on_the_guest": 58}}, "+2": {"nearest_atoms_Å": {"O": [1.94, 2.06, 2.08, 2.09, 2.15, 2.16, 3.34], "Ti": [2.91, 2.91, 3.25, 3.28], "Sr": [3.25]}, "guest_off_its_site_Å": 0.93, "largest_move_of_a_host_atom_Å": 0.57, "the_cell's_moment_μB": 2, "moment_on_the_guest_μB": 1.67, "highest_filled_orbital": {"eV": 0.75, "percent_on_the_guest": 63}, "lowest_empty_orbital": {"eV": 4.75, "percent_on_the_guest": 9}}, "+1": {"nearest_atoms_Å": {"O": [1.98, 2.14, 2.14, 2.14, 2.15, 3.1, 3.1, 3.41], "Ti": [2.86, 2.86], "Sr": [3.39, 3.4]}, "guest_off_its_site_Å": 0.9, "largest_move_of_a_host_atom_Å": 0.33, "the_cell's_moment_μB": 3, "moment_on_the_guest_μB": 2.48, "highest_filled_orbital": {"eV": 1.14, "percent_on_the_guest": 65}, "lowest_empty_orbital": {"eV": 4.77, "percent_on_the_guest": 1}}, "0": {"nearest_atoms_Å": {"O": [1.98, 2.13, 2.14, 2.14, 2.15, 3.15, 3.15, 3.44], "Ti": [2.66, 2.85], "Sr": [3.38, 3.39]}, "guest_off_its_site_Å": 1.0, "largest_move_of_a_host_atom_Å": 0.37, "the_cell's_moment_μB": 2, "moment_on_the_guest_μB": 2.37, "highest_filled_orbital": {"eV": 2.19, "percent_on_the_guest": 6}, "lowest_empty_orbital": {"eV": 4.8, "percent_on_the_guest": 1}}}}}, "structure": {"host": {"relaxed_in": "r²SCAN", "relaxed_by": "our DFT code", "cell": {"a": 3.907}, "sites": [["Sr", "1a", 0, 0, 0], ["Ti", "1b", 0.5, 0.5, 0.5], ["O", "3c", 0, 0.5, 0.5]], "starting_structure": "a measured one from the Crystallography Open Database"}, "defect_in_r²SCAN": {"supercell_vectors_Å": [[3.907, 7.813, 3.907], [3.907, 3.907, -7.813], [-3.907, 7.813, -3.907]], "the_16_nearest_atoms_from_the_guest_by_charge_Å": {"+4": [["O", -0.01, 1.21, -1.19], ["O", 1.4, 0.53, 1.25], ["O", -1.42, -1.23, -0.51], ["O", 1.41, -1.25, -0.52], ["O", -1.45, 0.51, 1.26], ["O", 0.0, -1.64, 1.63], ["Ti", 1.98, -1.6, 1.57], ["Ti", -2.03, -1.56, 1.58], ["O", -0.01, -1.37, -2.79], ["O", -0.02, 2.79, 1.42], ["O", 2.14, 0.54, -2.54], ["O", 2.14, 2.59, -0.49], ["O", -2.16, 2.57, -0.52], ["O", -2.18, 0.52, -2.55], ["Sr", -0.02, 0.53, 3.43], ["Sr", -0.04, -3.44, -0.54]], "+3": [["O", -0.01, 1.22, -1.2], ["O", -1.51, -1.3, -0.48], ["O", 1.51, 0.48, 1.3], ["O", 1.51, -1.31, -0.49], ["O", -1.53, 0.47, 1.31], ["O", 0.0, -1.65, 1.65], ["Ti", 1.98, -1.6, 1.58], ["Ti", -2.03, -1.57, 1.58], ["O", 0.0, -1.41, -2.71], ["O", -0.01, 2.7, 1.44], ["O", 2.17, 0.49, -2.51], ["O", -2.2, 0.47, -2.51], ["O", 2.18, 2.54, -0.45], ["O", -2.18, 2.53, -0.48], ["Ti", -1.89, -1.46, -2.48], ["Ti", 1.88, 2.49, 1.48]], "+2": [["O", 0.01, -1.46, -1.35], ["O", 0.01, 1.97, -0.64], ["O", -1.44, -1.32, 0.85], ["O", -1.84, 0.34, -1.02], ["O", 1.86, 0.35, -1.0], ["O", 1.45, -1.34, 0.84], ["Ti", 2.07, -1.65, -1.19], ["Ti", -2.05, -1.67, -1.21], ["Sr", 0.02, 0.37, -3.23], ["Ti", 1.96, 2.34, -1.13], ["Ti", -1.99, 2.34, -1.16], ["O", -2.17, 2.4, 0.89], ["O", 2.2, 2.39, 0.9], ["O", -1.97, 0.39, 2.9], ["O", 0.02, -1.63, 3.14], ["O", 1.99, 0.39, 2.9]], "+1": [["O", -1.43, 1.41, 0.0], ["O", 0.66, 1.2, -1.64], ["O", -1.22, -0.64, -1.64], ["O", 0.65, 1.22, 1.64], ["O", -1.2, -0.64, 1.67], ["Ti", -1.39, 1.38, 2.06], ["Ti", -1.4, 1.39, -2.06], ["O", -1.26, -2.82, 0.01], ["O", 2.85, 1.25, 0.0], ["Sr", 0.63, 3.33, -0.01], ["Sr", -3.34, -0.63, 0.01], ["O", 2.63, -0.64, 2.09], ["O", 0.63, -2.64, -2.09], ["O", 2.66, -0.64, -2.09], ["O", 0.64, -2.66, 2.11], ["Ti", -1.33, -2.6, -1.89]]}}}, "notes": {"on all the methods": ["The perfect crystal gains by a distortion that a defect or a carrier set off in another calculation, so it is probably unstable at 0 K. These numbers count from the undistorted form, and a state whose cell has taken up that distortion comes out too low.", "Charges from +4 to 0 were calculated, in a supercell of 60 atoms whose images lie 9.6 Å apart. There, at one mean-value k-point, away from Γ, VASP relaxed 96 defect structures with PBEsol, and then, with r²SCAN, the best at each charge that the defect held. A relaxation stops, often at its first step in the second functional, once it is predicted to gain under 4 meV more in the first or 8 meV in the second (16 after its first step), and that gain is counted. One that runs out of steps may have up to 50 meV left. The size correction (after Kumagai and Oba) uses a static permittivity taken as over 200. In our DFT code's perturbation theory with r²SCAN a polar vibration is imaginary, at 91i cm⁻¹, so the crystal has no static permittivity of its own, and that vibration is taken as real and very soft. Of the structures in PBEsol, 60 began from random distortions, at charges of +4, +3, +2, +1 and 0, and two of these came to no usable end. Where PBEsol left other forms near the best there, the lowest few were relaxed in r²SCAN too. Last, seven in PBEsol began from the best structure of a nearby charge. That stage, with its finds carried to nearby charges, lowered the first supercell's own state by 0.78 eV at +4 and 0.30 eV at +3.", "Only the nearest neighbours are listed, so longer bonds may be left out.", "Every value leaves out spin–orbit coupling, which in r²SCAN narrows the host's gap by 0.02 eV (1%).", "The host was relaxed with its symmetry kept. On a coarser k-mesh that both codes took, VASP's gap with the supercell's PAW files differs from our DFT code's in HSE06 by −0.077 eV (−2.3%), and in DD-RSH-CAM by −0.089 eV (−2.1%). The conduction-band bottom is set by our DFT code's gap, so depths below it from VASP's cells would change by as much against VASP's own.", "DD-RSH-CAM's share of exact exchange comes from the electronic permittivity in r²SCAN, and wasn't made self-consistent. Fitted to the screening in the random-phase approximation on r²SCAN's bands, its inverse range is 1.43 Å⁻¹.", "The search can still miss a lower structure. In 91 settled defects of a random sample, twelve further random starting structures at each charge that they held lowered the least energy at some Fermi level by over 0.1 eV in 11, in r²SCAN's first supercell. The median of those falls was 0.4 eV (17% of the gap), and the largest 1.9 eV. Counting unstable charges too, 27 of 424 states fell by over 0.1 eV. This record's values include no such further random structures.", "At a charge of +3, the stage with random starts replaced the search's earlier state, for a gain of under 0.5 eV. That earlier state didn't go on to any larger supercell or hybrid, where it could be the lower. ", "To scale any error here, 0.1 eV is 3% of this crystal's gap in HSE06. The tests and other runs of ours that the methods' notes cite mostly used earlier builds of the programs."], "on r²SCAN": ["Aligned by the mean electrostatic potential, HSE06's valence-band top lies 0.70 eV below r²SCAN's, and its conduction-band bottom 0.39 eV above r²SCAN's, whose gap is 2.24 eV with the supercell's settings. Unless it is said below, a deep level stays put while those edges move, so its depth changes by that edge's shift.", "With r²SCAN, VASP also relaxed the states that are stable or nearly so in a larger supercell, of 130 atoms whose images lie 12.4 Å apart, and corrected them likewise. That changed their energies by −0.07 eV at +4, −0.15 eV at +3, −0.13 eV at +2 and −0.12 eV at +1. One more state was run in that cell, but at a charge of 0 in a form that isn't r²SCAN's stable one, a carrier that was held in the first cell didn't stay localised there by our test, which can be too strict, so its energy is less sure. The results include those changes, while the structures and the relaxation that follows a capture are the first cell's. Any other charge takes the change of the nearest one that was repeated. Counting from the valence-band top, the first cell alone gave (+4/+3) at 2.20 eV; (+3/+2) at 2.21 eV; (+2/+1) at 2.85 eV; (+1/0) not settled.", "The level (+1/0) isn't given: a further electron may well be held like the one before it, but this method can't show how deeply. It isn't known whether the defect can turn negative.", "At a charge of +4, it has 6 O at 1.69 to 2.31 Å, where Sr had 12 O at 2.76 Å (of which 6 O are now 3.11 to 3.40 Å away), and lies 0.7 Å off the site, and one O atom has moved 1.8 Å towards the defect's site. At a charge of +3, with one unpaired electron and 81% of the atoms' spin on one Mo, it has 6 O at 1.71 to 2.33 Å, where Sr had 12 O at 2.76 Å (of which 6 O are now 3.06 to 3.38 Å away), and lies 0.7 Å off the site, and one O atom has moved 1.7 Å towards the defect's site. At a charge of +2, with two unpaired electrons and 91% of the atoms' spin on one Mo, it has 6 O at 1.98 to 2.15 Å, where Sr had 12 O at 2.76 Å (of which 6 O are now 3.35 to 3.59 Å away), and lies 0.9 Å off the site. At a charge of +1, with three unpaired electrons and 89% of the atoms' spin on one Mo, it has 5 O at 2.01 to 2.15 Å, where Sr had 12 O at 2.76 Å (of which 7 O are now 3.09 to 3.52 Å away), and lies 0.9 Å off the site.", "At a charge of +3 the defect can capture a hole from the valence-band top, which frees 2.13 eV. The atoms then move, by 1.6 amu^½ Å in mass-weighted distance, and give 0.95 eV to phonons, so the emission peaks at 1.18 eV. Of that relaxation, 0.38 eV is the correction for the cell's size, mostly for the ions' polarisation beyond it. The motion and its forces are only those within the cell. By the forces that set off that motion, the phonons' mean energy is 64 meV, and so the Huang–Rhys factor is 15. That makes the band 0.58 eV wide at half its height in the cold, and 0.63 eV at 300 K. The two states' parabolas cross 0.37 eV up, which is the classical barrier to capture without light. Any error in HSE06's gap passes into these energies. Stiff modes rule the phonons' mean energy, so the Huang–Rhys factor is a lower bound. This isn't the light of a transition within Mo's own d or f shells, which wasn't calculated. The hole is taken from its band's edge, though by this method it first traps itself in this crystal, by perhaps 0.15 eV, which would lower the zero-phonon line by as much. In our tests of an earlier version of this method in GaN, emission peaks were 0.15 to 0.9 eV too low, or 4 to 26% of its gap.", "Where Mo has a partly filled d or f shell, its levels are less sure, since r²SCAN misplaces such a shell.", "These further numbers aren't settled. By r²SCAN's own states, at +4, +3, +2, +1 and 0, (+1/0) lies 0.06 eV inside the conduction band.", "These numbers aren't settled, and are only for information. With the Fermi level at the valence-band top, the formation energy came out at 2.54 eV or less at a charge of 0. A bound isn't a run's energy, but that of the next charge with a weakly bound carrier added.", "O₂ is taken as no richer than at 1000 K and 1 bar, and all else is at 0 K. With the Fermi level less than 2.00 eV above the valence-band top its energy is below zero, so it would form until it had pushed the Fermi level back.", "The charge +3 is stable by only 0.05 eV, which is within this method's error, so it may not be stable at all. In such a compound of Ti, HSE06's gap may be too wide as well as too narrow, and the levels' depths err with it. The edges' error also passes into the formation energies of charged states, and of those with a shallow or localised carrier.", "The chemical potentials rest on energies at 0 K in r²SCAN, by our DFT code, of the elements, the host and any competing phases, each relaxed within its symmetry and searched for lower magnetic states in small cells. Those phases were picked from lists of known and predicted crystals by earlier calculations and learned potentials' estimates, so one may have been missed. Unmeasured cells that seem to be only the host with a little of the guest weren't counted."], "on HSE06": ["Our DFT code then relaxed the perfect cell and five of the defect's structures in HSE06, on the same lattice. The perfect cell's atoms hardly moved. The valence-band top is the perfect cell's highest level, moved by HSE06's step from its k-point to the true top, and the gap of 3.3 eV is HSE06's by our DFT code.", "At each structure's end our DFT code searched for a lower electronic state, with the net spin free. The atoms were held in that search, so it can miss a state that is lower only once they have moved. For the states that count it found none more than 0.03 eV lower.", "With r²SCAN, VASP also relaxed the states that are stable or nearly so in a larger supercell, of 130 atoms whose images lie 12.4 Å apart, and corrected them likewise. That changed their energies by −0.07 eV at +4, −0.15 eV at +3, −0.13 eV at +2 and −0.12 eV at +1. One more state was run in that cell, but at a charge of 0 in a form that isn't r²SCAN's stable one, a carrier that was held in the first cell didn't stay localised there by our test, which can be too strict, so its energy is less sure. HSE06 wasn't run in that cell, and its energies at those charges are given the same changes. Any other charge takes the change of the nearest one that was repeated.", "As the Fermi level rises through the gap, the defect's charge goes from +4 to +3, then +2, then +1, then 0. (+4/+3) lies 2.01 eV above the valence-band top and 1.32 eV below the conduction-band bottom. (+3/+2) lies 2.16 eV above the valence-band top and 1.18 eV below the conduction-band bottom. (+2/+1) lies 2.81 eV above the valence-band top and 0.52 eV below the conduction-band bottom. (+1/0) isn't settled: at a charge of 0, a further electron may well be held like the one before it, but this method can't show by how much. It isn't known whether the defect can turn negative.", "Counting from the valence-band top, the study from r²SCAN's energies, in the same gap, has (+4/+3) at 2.13 eV; (+3/+2) at 2.23 eV; (+2/+1) at 2.85 eV; (+1/0) not settled.", "At a charge of +4, it has 6 O at 1.68 to 2.28 Å, where Sr had 12 O at 2.76 Å (of which 6 O are now 3.13 to 3.43 Å away), and lies 0.8 Å off the site, and one O atom has moved 1.9 Å towards the defect's site. At a charge of +3, with one unpaired electron and 75% of the atoms' spin on one Mo, it has 6 O at 1.69 to 2.29 Å, where Sr had 12 O at 2.76 Å (of which 6 O are now 3.07 to 3.40 Å away), and lies 0.7 Å off the site, and one O atom has moved 1.8 Å towards the defect's site. At a charge of +2, with two unpaired electrons and 82% of the atoms' spin on one Mo, it has 6 O at 1.95 to 2.15 Å, where Sr had 12 O at 2.76 Å (of which 6 O are now 3.35 to 3.65 Å away), and lies 0.9 Å off the site. At a charge of +1, with three unpaired electrons and 81% of the atoms' spin on one Mo, it has 5 O at 1.99 to 2.15 Å, where Sr had 12 O at 2.76 Å (of which 7 O are now 3.11 to 3.59 Å away), and lies 0.9 Å off the site.", "The defect's own relaxation in HSE06 gained 0.11 eV at +4, 0.08 eV at +3, 0.10 eV at +2, 0.07 eV at +1 and 0.17 eV at 0.", "At a charge of +3 the defect can capture a hole from the valence-band top, which frees 2.01 eV. The atoms then move, by 1.8 amu^½ Å in mass-weighted distance, and give 1.02 eV to phonons, so the emission peaks at 0.99 eV. Of that relaxation, 0.34 eV is the correction for the cell's size, mostly for the ions' polarisation beyond it. The motion and its forces are only those within the cell. By the forces that set off that motion, the phonons' mean energy is 65 meV, and so the Huang–Rhys factor is 16. That makes the band 0.61 eV wide at half its height in the cold, and 0.66 eV at 300 K. The two states' parabolas cross 0.24 eV up, which is the classical barrier to capture without light. Any error in HSE06's gap passes into these energies. Stiff modes rule the phonons' mean energy, so the Huang–Rhys factor is a lower bound. This isn't the light of a transition within Mo's own d or f shells, which wasn't calculated. This hybrid's light, as it's calculated here, wasn't checked against measurement.", "Where Mo has a partly filled d or f shell, its levels are less sure, since its starting structures and spins come from semilocal functionals, and a hybrid too can misplace such a shell.", "These further numbers aren't settled. By HSE06's own states, at +4, +3, +2, +1 and 0, (+1/0) lies 0.10 eV inside the conduction band.", "The charge +3 is stable by only 0.08 eV, which is within this method's error, so it may not be stable at all. In such a compound of Ti, HSE06's gap may be too wide as well as too narrow, and the levels' depths err with it."], "on DD-RSH-CAM": ["Our DFT code then relaxed the perfect cell and five of the defect's structures in DD-RSH-CAM, on the same lattice. The perfect cell's atoms hardly moved. The valence-band top is the perfect cell's highest level, moved by DD-RSH-CAM's step from its k-point to the true top, and the gap of 4.3 eV is DD-RSH-CAM's by our DFT code. DD-RSH-CAM's share of exact exchange falls from 100% at short range to 18% at long range, which is the inverse of the crystal's electronic permittivity, and is half way between at 0.3 Å. Where a band edge is made of d levels whose shell isn't full, DD-RSH-CAM's gap can be far too wide: by 1 to 3 eV in the monoxides from MnO to NiO (Liu et al., 2020, J. Phys.: Condens. Matter 32, 015502). In our tests it is 0.7 eV too wide in TiO₂, whose shell is empty, and in LiCoO₂, whose cobalt has no moment, it is 6.5 eV where HSE06 gives 4.2.", "A carrier that is widely spread in r²SCAN isn't shown to be localised in the hybrid. Such an electron's level is less sure, and for interstitial 3d metals in Si has come out too shallow.", "At each structure's end our DFT code searched for a lower electronic state, with the net spin free. The atoms were held in that search, so it can miss a state that is lower only once they have moved. For the states that count it found none more than 0.03 eV lower.", "With r²SCAN, VASP also relaxed the states that are stable or nearly so in a larger supercell, of 130 atoms whose images lie 12.4 Å apart, and corrected them likewise. That changed their energies by −0.07 eV at +4, −0.15 eV at +3, −0.13 eV at +2 and −0.12 eV at +1. One more state was run in that cell, but at a charge of 0 in a form that isn't r²SCAN's stable one, a carrier that was held in the first cell didn't stay localised there by our test, which can be too strict, so its energy is less sure. DD-RSH-CAM wasn't run in that cell, and its energies at those charges are given the same changes. Any other charge takes the change of the nearest one that was repeated.", "As the Fermi level rises through the gap, the defect's charge goes from +4 to +2, then +1, then 0. (+4/+2) lies 2.41 eV above the valence-band top and 1.86 eV below the conduction-band bottom. It takes more than one electron at once, but there the charge +3 lies 0.03 eV higher, so near that a negative U isn't shown. (+2/+1) lies 3.03 eV above the valence-band top and 1.23 eV below the conduction-band bottom. (+1/0) lies 3.89 eV above the valence-band top and 0.38 eV below the conduction-band bottom. No negative state was found to be stable in the gap.", "Counting from the valence-band top, the study from r²SCAN's energies, in HSE06's gap of 3.3 eV, has (+4/+3) at 2.13 eV; (+3/+2) at 2.23 eV; (+2/+1) at 2.85 eV; (+1/0) not settled. That puts (+4/+3) 1.20 eV, (+3/+2) 1.10 eV and (+2/+1) 0.48 eV below HSE06's conduction-band bottom.", "At a charge of +4, it has 6 O at 1.67 to 2.27 Å, where Sr had 12 O at 2.76 Å (of which 6 O are now 3.13 to 3.44 Å away), and lies 0.8 Å off the site, and one O atom has moved 1.9 Å towards the defect's site. At a charge of +2, with two unpaired electrons and 83% of the atoms' spin on one Mo, it has 6 O at 1.94 to 2.16 Å, where Sr had 12 O at 2.76 Å (of which 6 O are now 3.34 to 3.67 Å away), and lies 0.9 Å off the site. At a charge of +1, with three unpaired electrons and 83% of the atoms' spin on one Mo, it has 5 O at 1.98 to 2.15 Å, where Sr had 12 O at 2.76 Å (of which 7 O are now 3.10 to 3.62 Å away), and lies 0.9 Å off the site. At a charge of 0, with two unpaired electrons and 68% of the atoms' spin on one Mo, it has 5 O at 1.98 to 2.15 Å, where Sr had 12 O at 2.76 Å (of which 7 O are now 3.15 to 3.67 Å away), and lies 1.0 Å off the site.", "The defect's own relaxation in DD-RSH-CAM gained 0.21 eV at +4, 0.16 eV at +3, 0.14 eV at +2, 0.10 eV at +1 and 0.32 eV at 0.", "The following capture's numbers are only for information, and aren't settled, since one of its two states isn't counted as stable. At a charge of +2 the defect can capture a hole from the valence-band top, which frees 2.38 eV. The atoms then rearrange, by 10.7 amu^½ Å in mass-weighted distance, and give 1.33 eV to phonons, so the emission peaks at 1.05 eV. Of that relaxation, 0.68 eV is the correction for the cell's size, mostly for the ions' polarisation beyond it. The motion and its forces are only those within the cell. An atom moves by 1.5 Å or more, even to the nearest copy of the final structure. Any error in DD-RSH-CAM's gap passes into these energies. So this capture's relaxation probably includes a step from one well to another, which one pair of parabolas doesn't describe, and no phonon energy, Huang–Rhys factor, barrier or width is given. This capture is at the level (+3/+2), 2.38 eV above the valence-band top and 1.89 eV below the conduction-band bottom. That isn't among the levels above, since the state at a charge of +3 misses being stable by 0.03 eV where it comes nearest. In that state, with one unpaired electron and 75% of the atoms' spin on one Mo, it has 6 O at 1.67 to 2.26 Å, where Sr had 12 O at 2.76 Å (of which 6 O are now 3.08 to 3.41 Å away), and lies 0.7 Å off the site, and one O atom has moved 1.8 Å towards the defect's site.", "Where Mo has a partly filled d or f shell, its levels are less sure, since its starting structures and spins come from semilocal functionals, and a hybrid too can misplace such a shell. No run was made at a negative charge, since the search stops where PBEsol shows no level of the defect's own for more electrons, so such a state isn't ruled out."]}, "run_times": ["HSE06 single point, with a search for lower states, in our DFT code, 2 runs (60 atoms): 89 to 207 s each on 8 vCPUs (AMD EPYC).", "HSE06 relaxation, with a search for lower states, in our DFT code, 6 runs (60 atoms): 83 to 2,006 s each on 8 vCPUs (AMD EPYC, Intel Xeon).", "HSE06 band edges of the host in our DFT code (5 atoms): 6 s on 16 vCPUs (AMD EPYC).", "DD-RSH-CAM single point, with a search for lower states, in our DFT code, 2 runs (60 atoms): 386 to 851 s each on 8 vCPUs (AMD EPYC, Intel Xeon).", "DD-RSH-CAM relaxation, with a search for lower states, in our DFT code, 7 runs (60 atoms): 120 to 3,898 s each on 8 vCPUs (AMD EPYC, Intel Xeon).", "DD-RSH-CAM band edges of the host in our DFT code (5 atoms): 7 s on 16 vCPUs (AMD EPYC).", "HSE06 single point of a reference in our DFT code, 2 runs (1 atoms): 17 to 21 s each on 8 vCPUs (AMD EPYC).", "r²SCAN single point, with a search for lower states, in our DFT code, 5 runs (60 atoms): 43 to 92 s each on 8 vCPUs (AMD EPYC, Intel Xeon).", "r²SCAN single point of a reference in our DFT code, 2 runs (1 atoms): 3 to 4 s each on 8 vCPUs (AMD EPYC).", "G₀W₀ of the host in our DFT code (5 atoms): 16 s on 16 vCPUs (Intel Xeon).", "G₀W₀ of a doped supercell in our DFT code (60 atoms): 84 s on 16 vCPUs (Intel Xeon)."]}